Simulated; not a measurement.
{"conductor": "TiSi2 (C54)", "space_group": "Fddd", "boundary": "(011) twin boundary", "disorientation_deg": 88, "guest": "Sn in place of Si", "series": ["The resistance that guests add to the (011) twin boundary of TiSi2 (C54)", "The resistance that Sn adds to conductors' grain boundaries"], "method": "Landauer transmission at zero bias between two semi-infinite perfect crystals, from plane-wave PAW DFT in our DFT code, in r²SCAN, PBEsol and LAK (the meta-GGA of Lebeda, Aschebrock and Kümmel), all on one structure. The junction's potential comes from a slab of 98 atoms, with about 15 Å or more of each crystal, k-points that span 38 Å or more, a Gaussian smearing of 0.1 eV and no search for lower electronic states. Each crystal's potential comes from a bulk run of its own. The plane waves fade out smoothly around 360 eV in r²SCAN, 330 eV in PBEsol and 570 eV in LAK. The conductance per area, G, is averaged over the electrons' energies at 300 K, with the atoms at rest, and is summed over 1,513 inequivalent k-points in r²SCAN, which the program refined. With G₁ and G₂ the perfect crystals' ballistic conductances, the specific resistance is 1/G − (1/G₁ + 1/G₂)/2, a formula that takes the arriving electrons' directions to be randomised. 1 fΩ m² is 10⁻¹⁵ Ω m². Those sizes and methods are of the cell with 3.53 guests per nm². The clean boundary has the same cutoffs, in its own repeat.", "structure_found_by": "The clean boundary is flat, ordered and at 0 K. 1,394 trials on interatomic potentials, ranked by the learned potential PET-MAD, proposed its forms, at the crystal's own composition. r²SCAN relaxed the best in a periodic bicrystal, whose boundaries are about 12 Å apart, and this is the lowest that ended soundly, or the simplest that ties with it. It was then set between two perfect crystals at r²SCAN's lattice, which were held at the offset of that bicrystal's grains, and r²SCAN relaxed the 19 Å between them again, in a slab with about 7 Å or more of each. At 0.88 guests per nm², a learned potential proposed the guest's sites, r²SCAN relaxed 2 of them, and the lowest sound one was taken. Each denser cell starts from that site in a smaller repeat, with no new search, so it needn't be the lowest form at its coverage, and whether it would form wasn't calculated. Every cell was relaxed as a bicrystal with guests at one of its two boundaries, whose grains could part and slide, and then between perfect crystals as the clean one was. The guests are an ordered array, and not a random one. The dilute guest had no moment over 0.1 μB, so no cell has spin.", "tests": "On 15 ordered grain boundaries in 11 conductors, 25 Å of each crystal in the slab changed the resistance by at most 0.5%. Relaxing a region about 10 Å thicker around each of those boundaries changed its resistance by at most 2%. As a second code, SIESTA with TBtrans repeated 200 of our smaller ordered boundaries in PBEsol, on the same structures and by the same formula. Of those, 95 had a guest, and 183 were drawn at random. It gave no result on 2 more. Our DFT code's whole resistance differed from SIESTA's by a median 1.3%, and by at most 20%. In seven null tests, in which the guest was the host's own atom in a shaken supercell, the resistance came within 1.5% of the clean boundary's, and our margin for a real change is twice that. Without the refined run, what the guests add in the main method moved by a median 0.2% of the clean boundary's resistance, and by at most 3%, in 51 cells of 19 cases. A null test at copper's coherent twin was then 3.6% off, so without that run the margin is 7% at a boundary that reflects under a tenth.", "lab_check": "We found no usable measurement of what a known amount of an impurity adds to a boundary's resistance. On elemental metals' clean boundaries this method missed its lab check, as in earlier studies, since real polycrystals resisted up to several times as much.", "the_dilute_site": {"about": "In r²SCAN, PBEsol and RPBE, on r²SCAN's structures, scaled to each method's lattice, at a fixed length and at 0 K. A negative energy favours the boundary over the guest's lowest such site in the bulk. In 20 tests, twice the area moved such an energy by about 0.04 eV on average (3 to 6% of the mean size), and by 0.2 eV at most. The lab check above isn't of these energies.", "sort": "in place of Si", "distance_from_the_boundary's_plane_A": 1.93, "segregation_energy_eV": {"r²SCAN": -0.11, "PBEsol": -0.12, "RPBE": -0.11}}, "by_coverage": [{"guests_per_nm2": 0.88, "guests'_spacing_along_their_rows_and_between_those_A": [11.2, 10.1], "doubts": ["Some of these results are doubtful; see the notes after them."], "results": {"r²SCAN": {"specific_resistance_fOhm_m2": 0.859, "conductance_per_fOhm_m2": 0.4009, "perfect_crystal's_ballistic_conductance_per_fOhm_m2": 0.612, "percent_of_channels_reflected": 34.4, "program's_estimate_of_the_k_sum's_error_in_the_conductance_percent": 0.7}, "PBEsol": {"specific_resistance_fOhm_m2": 0.815, "conductance_per_fOhm_m2": 0.4079, "perfect_crystal's_ballistic_conductance_per_fOhm_m2": 0.611, "percent_of_channels_reflected": 33.3, "program's_estimate_of_the_k_sum's_error_in_the_conductance_percent": 0.7}, "LAK": {"specific_resistance_fOhm_m2": 0.842, "conductance_per_fOhm_m2": 0.4053, "perfect_crystal's_ballistic_conductance_per_fOhm_m2": 0.615, "percent_of_channels_reflected": 34.1, "program's_estimate_of_the_k_sum's_error_in_the_conductance_percent": 0.7}}, "clean_boundary's_specific_resistance_fOhm_m2": {"r²SCAN": 0.827, "PBEsol": 0.783, "LAK": 0.814}, "added_resistance_fOhm_m2": {"r²SCAN": 0.032, "PBEsol": 0.032, "LAK": 0.028}, "added_as_percent_of_the_clean": {"r²SCAN": 4, "PBEsol": 4, "LAK": 3}, "agreement": "All 3 methods with a value have it raise the resistance, by 3% to 4%.", "in_r²SCAN": {"guest's_neighbours_within_1.25_times_its_shortest_bonds_A": {"Si": [2.66, 2.74, 2.79, 2.81, 2.84, 3.17, 3.22, 3.3], "Ti": [2.67, 2.69, 2.81, 2.83, 2.84]}, "widening_over_the_clean_boundary_A": 0.04, "grains'_slide_from_the_start_A": 0.01, "largest_change_in_a_distance_under_3.5_A_from_the_start_A": 0.01, "guest's_Bader_charge_e": -0.35}, "notes_on_the_results": {"doubts": ["In r²SCAN and PBEsol and LAK this cell or the clean one lacks the second, refined self-consistent run, so their difference is less sure."]}}, {"guests_per_nm2": 3.53, "guests'_spacing_along_their_rows_and_between_those_A": [4.8, 5.9], "doubts": ["Some of these results are doubtful; see the notes after them."], "results": {"r²SCAN": {"specific_resistance_fOhm_m2": 0.998, "conductance_per_fOhm_m2": 0.3798, "perfect_crystal's_ballistic_conductance_per_fOhm_m2": 0.611, "percent_of_channels_reflected": 37.9, "program's_estimate_of_the_k_sum's_error_in_the_conductance_percent": 0.6}, "PBEsol": {"specific_resistance_fOhm_m2": 0.96, "conductance_per_fOhm_m2": 0.3851, "perfect_crystal's_ballistic_conductance_per_fOhm_m2": 0.611, "percent_of_channels_reflected": 37.0, "program's_estimate_of_the_k_sum's_error_in_the_conductance_percent": 0.6}, "LAK": {"specific_resistance_fOhm_m2": 0.978, "conductance_per_fOhm_m2": 0.3842, "perfect_crystal's_ballistic_conductance_per_fOhm_m2": 0.615, "percent_of_channels_reflected": 37.6, "program's_estimate_of_the_k_sum's_error_in_the_conductance_percent": 0.6}}, "clean_boundary's_specific_resistance_fOhm_m2": {"r²SCAN": 0.827, "PBEsol": 0.783, "LAK": 0.814}, "added_resistance_fOhm_m2": {"r²SCAN": 0.171, "PBEsol": 0.177, "LAK": 0.164}, "added_as_percent_of_the_clean": {"r²SCAN": 21, "PBEsol": 23, "LAK": 20}, "agreement": "All 3 methods with a value have it raise the resistance, by 20% to 23%.", "in_r²SCAN": {"guest's_neighbours_within_1.25_times_its_shortest_bonds_A": {"Si": [2.66, 2.76, 2.76, 2.78, 2.86, 3.14, 3.22], "Ti": [2.69, 2.7, 2.8, 2.83, 2.86]}, "widening_over_the_clean_boundary_A": 0.17, "grains'_slide_from_the_start_A": 0.05, "largest_change_in_a_distance_under_3.5_A_from_the_start_A": 0.12, "guest's_Bader_charge_e": -0.36}, "notes_on_the_results": {"doubts": ["In r²SCAN and PBEsol and LAK this cell or the clean one lacks the second, refined self-consistent run, so their difference is less sure."]}}], "the_boundary": {"about": "In r²SCAN, for the clean boundary in the periodic bicrystal. A bond joins unlike atoms within 3.47 Å. An atom is disturbed if its neighbours lie, as a root mean square, over a tenth of the shortest bond from their places in either grain.", "lattice_constants_A": [4.779, 8.228, 8.521], "energy_J_m2": 0.273, "excess_volume_A3_per_A2": 0.12, "repeat's_area_A2": 28.3, "the_boundary's_plane_is": "a mirror", "disturbed_atoms_per_nm2": 35.3, "net_bonds_missing_per_nm2": 0.0, "shortest_distances_A": {"bicrystal": {"Si–Si": 2.31, "Si–Ti": 2.48, "Ti–Ti": 3.18}, "bulk": {"Si–Si": 2.52, "Si–Ti": 2.55, "Ti–Ti": 3.19}}}, "structure_at_3.53_guests_per_nm2": {"guest's_place_among_the_atoms_between_counted_from_0": 15, "repeat_in_the_plane_A": [[4.7789, 0.0, 0.0], [0.0, 5.9227, 0.0]], "lower_crystal": {"fills_the_heights_below_A": 2.519, "vectors_A": [[-4.7789, 0.0, 0.0], [0.0, -5.9227, 0.0], [2.3894, 2.8576, 2.9596]], "atoms_A": [["Ti", 4.182, 1.479, 5.96], ["Ti", 2.987, 1.583, 3.0], ["Si", 1.792, 0.758, -0.921], ["Si", 1.792, 2.616, 1.003], ["Si", 2.987, -0.346, 1.003], ["Si", 2.987, 3.512, 4.998]]}, "atoms_between_A": [["Ti", 1.792, 4.542, 3.001], ["Ti", 2.988, 1.58, 2.998], ["Si", 4.181, 5.471, 3.964], ["Si", 0.597, 2.51, 3.961], ["Si", 2.986, 3.503, 4.995], ["Si", 1.788, 0.549, 4.99], ["Ti", 0.602, 4.433, 5.954], ["Ti", 4.184, 1.483, 5.962], ["Si", 2.989, 5.372, 6.901], ["Si", 1.79, 2.401, 6.939], ["Si", 0.593, 0.404, 7.907], ["Si", 4.143, 3.43, 7.916], ["Ti", 1.828, 4.394, 8.921], ["Ti", 2.997, 1.332, 8.925], ["Si", 4.252, 5.272, 10.013], ["Sn", 0.622, 2.27, 10.079], ["Si", 2.997, 3.37, 10.941], ["Si", 1.969, 0.146, 10.945], ["Ti", 0.587, 4.263, 12.135], ["Ti", 4.079, 1.205, 12.167], ["Si", 1.715, 0.33, 13.255], ["Si", 2.958, 3.286, 13.253], ["Si", 0.555, 2.333, 14.098], ["Si", 4.124, 5.269, 14.128], ["Ti", 2.955, 1.397, 15.121], ["Ti", 1.733, 4.356, 15.131], ["Si", 0.549, 0.461, 16.09], ["Si", 4.144, 3.418, 16.094], ["Si", 1.749, 2.413, 17.124], ["Si", 2.946, 5.377, 17.123], ["Ti", 0.554, 4.452, 18.082], ["Ti", 4.142, 1.49, 18.084], ["Si", 2.948, 3.521, 19.046], ["Si", 1.748, 0.561, 19.044], ["Si", 4.139, 5.485, 20.077], ["Si", 0.557, 2.524, 20.078], ["Ti", 2.946, 1.595, 21.041], ["Ti", 1.75, 4.556, 21.041]], "upper_crystal": {"fills_the_heights_above_A": 21.522, "vectors_A": [[4.7789, 0.0, 0.0], [0.0, 5.9227, 0.0], [-2.3894, -2.8576, 2.9596]], "atoms_A": [["Ti", 0.556, 4.454, 18.082], ["Ti", 1.751, 4.35, 15.122], ["Si", 2.946, 5.175, 11.201], ["Si", 2.946, 3.318, 13.125], ["Si", 1.751, 6.279, 13.125], ["Si", 1.751, 2.421, 17.12]]}}, "run_times": ["r²SCAN relaxation between two leads, in our DFT code (66 atoms): 9 s on one H200.", "r²SCAN relaxation of a bicrystal and its third vector, in our DFT code (192 atoms): 406 s on 32 vCPUs (Intel Xeon).", "r²SCAN relaxation of a bicrystal and its third vector, in our DFT code (192 atoms): 12 s on one H200.", "r²SCAN relaxation between two leads, in our DFT code, 2 runs (66 to 264 atoms): 194 to 215 s each on 32 vCPUs (AMD EPYC, Intel Xeon).", "r²SCAN transmission in our DFT code, 2 runs (98 to 392 atoms): 86 to 548 s each on one H100.", "PBEsol transmission in our DFT code, 2 runs (98 to 392 atoms): 93 to 604 s each on one H100.", "LAK transmission in our DFT code, 2 runs (98 to 392 atoms): 129 to 917 s each on one H100.", "r²SCAN transmission in our DFT code (98 atoms): 1,299 s on 32 vCPUs (Intel Xeon).", "PBEsol transmission in our DFT code (98 atoms): 476 s on 32 vCPUs (Intel Xeon).", "LAK transmission in our DFT code (98 atoms): 1,517 s on 32 vCPUs (Intel Xeon).", "r²SCAN relaxation of a bicrystal and its third vector, in our DFT code, 2 runs (48 atoms): 20 to 93 s each on 16 vCPUs (AMD EPYC)."]}